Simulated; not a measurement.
{"molecule": "MnCl2", "what": "The cross section and rate for the ionisation of manganese dichloride by electrons, with its polarisability, in the gas", "formula": "Cl2Mn", "about": "Each species is calculated as one molecule in vacuum, in its lowest form found. Molecules are chosen to fill series, and some have never been made.", "series": ["The ions of MCl2, in the gas", "The ions of MnX2, in the gas", "The ions of MnClₙ, in the gas"], "method": {"structure": "The lowest form found of the neutral, a sextet, from starts that the learned potential OrbMol-v2 proposed. It was relaxed in ωB97X-D3(BJ), in PySCF.", "cross_section": "The binary-encounter-Bethe (BEB) model of Kim and Rudd (Phys. Rev. A 50, 3954), a formula with no fitted constant, on the binding and kinetic energies of Hartree–Fock orbitals from PySCF 2.15.1. Those are in def2-TZVP. The level with the largest share (91%) of the orbital that ωB97X-D3(BJ)'s ion lacks is moved to ωB97M-V's vertical ionisation energy, as is any that lies above that, and the others keep Hartree–Fock's energies, which are often too deep. The rates depend strongly on those levels, so they're rougher than the peak. It's the total over all the ions that a collision gives, but leaves out excitation followed by autoionisation. Orbitals of like energies are listed together. Atoms beyond Ne have that basis uncontracted, and SBKJC core potentials, after Huo and Kim (Chem. Phys. Lett. 319, 576). Ionisation from those cores is left out.", "on_G₀W₀'s_levels": "The same sum, on ωB97X-D3(BJ)'s orbitals in that basis, with their binding energies from PySCF's G₀W₀ (density-fitted, by analytic continuation), and with no level moved. Each estimates a band of the photoelectron spectrum, without spin–orbit coupling, though beyond about 20 eV a real band often breaks up into satellites. Levels that DFT puts deeper than 40 eV only keep DFT's energies, and are marked so. A level's make-up is Löwdin's, in the free atoms' orbitals. Each spin has levels of its own, which only roughly stand for the ion's multiplets.", "dipole_and_polarisability": "ωB97M-V without its VV10 term, in PySCF, with all electrons in x2c-TZVPPall and diffuse functions. The polarisability is the electronic part alone, from the dipole in small static fields."}, "checks_against_measurements": ["On 1 measured peak cross section of a transition metal's compound, BEB on Hartree–Fock's levels is off by 0.30 Å² (2.0%), but that is too few to judge. BEB on G₀W₀'s levels is off by 9.7%.", "The rates, and the cross sections away from the peak, aren't checked.", "On 23 measured first photoelectron bands of transition metals' compounds (mostly closed shells), G₀W₀ is off by a mean of 0.25 eV (2.6%) and at most 0.7 eV, which passes the limit of 5% that was set beforehand. Their deeper levels aren't checked.", "On 16 measured polarisabilities (of hydrides, halides, three metallocenes and OsO4), ωB97M-V is off by a mean of 0.31 Å³ (3.6%), which passes the limit of 6% that was set beforehand, as do its trends. It had no case like this one, so this counts as unchecked."], "doubts": ["Some of these results are doubtful; see the notes after them."], "vertical_ionisation_energy_eV": {"ωB97M-V": 11.05, "PBE0-D3(BJ)": 10.66, "r²SCAN-D4": 10.37, "B2GP-PLYP-D3(BJ)": 11.0, "CCSD(T)": 11.13}, "Hartree–Fock_orbitals_[binding_eV,kinetic_eV,electrons]": [[11.9, 33.9, 2, "moved to the ionisation energy"], [12.4, 22.2, 6], [13.0, 25.4, 2], [13.1, 42.2, 1], [14.2, 24.9, 1], [18.5, 141.6, 1], [18.8, 170.0, 4], [28.7, 15.2, 3], [28.9, 17.1, 1], [62.1, 91.9, 3], [76.6, 94.6, 3], [101.1, 50.3, 1], [113.1, 51.2, 1]], "BEB_cross_section_Å²": {"12 eV": 0.095, "15 eV": 1.39, "20 eV": 3.73, "30 eV": 6.67, "50 eV": 8.98, "70 eV": 9.4, "100 eV": 9.11, "200 eV": 7.27, "500 eV": 4.35, "1000 eV": 2.67}, "its_peak": {"eV": 72, "Å²": 9.4}, "BEB_rate_coefficient_for_Maxwellian_electrons_m³_per_s": {"kT = 2 eV": {"value": 1.7e-16, "with_the_methods'_highest_and_lowest_ionisation_energies": [1.7e-16, 2e-16]}, "kT = 3 eV": {"value": 1.7e-15, "with_the_methods'_highest_and_lowest_ionisation_energies": [1.7e-15, 1.9e-15]}, "kT = 5 eV": {"value": 1.3e-14, "with_the_methods'_highest_and_lowest_ionisation_energies": [1.2e-14, 1.3e-14]}, "kT = 10 eV": {"value": 6.7e-14, "with_the_methods'_highest_and_lowest_ionisation_energies": [6.7e-14, 6.9e-14]}}, "on_G₀W₀'s_levels": {"G₀W₀_levels_[binding_eV,kinetic_eV,electrons,make-up]": [[11.2, 55.4, 2, "87% Cl 3p"], [11.8, 22.1, 2, "98% Cl 3p"], [11.9, 25.9, 2, "92% Cl 3p"], [12.0, 22.2, 2, "99% Cl 3p"], [12.0, 78.4, 1, "40% Cl 3p, 33% Mn 3d"], [12.4, 25.8, 2, "98% Cl 3p"], [13.6, 29.0, 1, "80% Cl 3p"], [14.4, 173.8, 2, "99% Mn 3d"], [14.6, 144.2, 2, "87% Mn 3d"], [15.0, 100.5, 1, "56% Mn 3d, 37% Cl 3p"], [24.4, 15.7, 4, "93% Cl 3s"], [57.1, 92.0, 3, "100% Mn 3p", "DFT's"], [63.5, 94.1, 3, "100% Mn 3p", "DFT's"], [90.0, 50.2, 1, "99% Mn 3s", "DFT's"], [96.0, 51.0, 1, "99% Mn 3s", "DFT's"]], "BEB_cross_section_Å²": {"12 eV": 0.0878, "15 eV": 1.59, "20 eV": 4.09, "30 eV": 7.25, "50 eV": 9.72, "70 eV": 10.2, "100 eV": 9.94, "200 eV": 8.01, "500 eV": 4.83, "1000 eV": 2.97}, "its_peak": {"eV": 74, "Å²": 10.2}, "BEB_rate_coefficient_for_Maxwellian_electrons_m³_per_s": {"kT = 2 eV": 2e-16, "kT = 3 eV": 2e-15, "kT = 5 eV": 1.4e-14, "kT = 10 eV": 7.3e-14}, "agreement": "Its first level, at 11.17 eV, is 1% above ωB97M-V's vertical ionisation energy without its spin–orbit shift. Its peak is 9% above that on Hartree–Fock's levels, and its rate at kT = 3 eV is 13% above theirs."}, "in_ωB97M-V": {"dipole_moment_D": 0.0, "mean_polarisability_Å³": 8.24}, "atoms_in_ωB97X-D3(BJ)_Å": "Mn 0.000 0.000 0.000; Cl 2.042 -0.185 0.749; Cl -2.042 0.185 -0.749", "notes_on_the_results": {"doubts": ["In ωB97M-V, MnCl2⁺ at the neutral's structure is a mixture of spins (⟨S²⟩ is 6.62, against 6.00 for a pure quintet), and no energy is corrected for that."]}, "run_times": ["ωB97X-D3(BJ) relaxations of a neutral species, with its vibrations, and its single points in four functionals and with spin–orbit coupling, and its ions at that structure, its Hartree–Fock orbitals and its dipole in small fields, in PySCF (3 atoms): 330 s on 4 vCPUs (AMD EPYC).", "ωB97X-D3(BJ) single points of a neutral and its cation, with the neutral's Hartree–Fock orbitals and G0W0 levels, in PySCF (3 atoms): 51 s on 4 vCPUs (AMD EPYC)."]}